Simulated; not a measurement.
{"formula": "Hf3N4", "space_group": "C2/m", "property": "point defect", "of": {"defect": "O on N's site", "site": ["N", "4i", 0.1547, 0, 0.3401]}, "method": {"name": "r²SCAN supercell at one k-point, searched from several starting structures in PBEsol, relaxed in VASP, given its energies by single points in our DFT code, corrected for its size, and set against HSE06's band edges", "program": "VASP 6.6.1 for the supercells' structures, with our DFT code for their energies, our DFT code for the band edges and the permittivity, and pydefect 0.10.1 for the correction", "known_error": "Twenty donors' levels were 0.15 eV from measured ones on average, but the seven deeper than 0.1 eV were 0.4 off and the worst 1.4; formation energies were 0.5 eV off for Schottky and Frenkel pairs, nearly all in halides, and a like calculation of neutral oxygen vacancies was 0.8 eV off. All those tests but the oxygen vacancies' had VASP's energies for the supercells, and not our DFT code's. The cells weren't relaxed again in our DFT code, which would usually change the energies only slightly."}, "notes": ["Charges from +1 to −1 were calculated, in a supercell of 63 atoms whose images lie 9.6 Å apart. There, at one mean-value k-point, away from Γ, VASP relaxed eleven defect structures with PBEsol, and then, with r²SCAN, the best at each charge that the defect held. A relaxation stops, often at its first step in the second functional, once it is predicted to gain under 4 meV more in the first or 8 meV in the second, and that gain is counted. One that runs out of steps may have up to 50 meV left. The size correction (after Kumagai and Oba) uses a static permittivity of 31 to 64 by axis. Of two sites it is on the one that is lowest at a charge of +1, by 0.48 eV in PBEsol. Its other charges were started only there, and on another site its levels may differ.", "Only the nearest neighbours are listed, so longer bonds may be left out.", "The remaining notes are on the crystal's structure and ground state.", "The gap in r²SCAN is typically 20 to 30% too narrow, by our tests."], "caution": "Some of these results are doubtful; see the notes after them.", "values": {"host_band_gap_eV": 1.89, "stable_charges": [1, 0], "further_charges_may_be_stable": true, "transition_levels": [{"charges": "+1/0", "above_valence_band_eV": 1.88, "below_conduction_band_eV": 0.0, "kind": "shallow donor"}], "formation_energy_with_fermi_level_at_valence_band_top_eV": {"+1": -1.73, "0": 0.15}, "formation_energy_with_fermi_level_in_mid_gap_eV": -0.79, "growth_for_these_energies": {"favours_the_defect": "most", "chemical_potentials_from_elements_at_0_K_eV": {"O": -4.61, "N": -1.52}, "in_equilibrium_with": ["solid Hf₇N₈ from OQMD", "solid Hf₂ON₂ from the Materials Project"]}}, "structure": {"cell": {"a": 10.579, "b": 3.201, "c": 5.631, "beta": 105.48}, "sites": [["Hf", "2a", 0, 0, 0], ["Hf", "4i", 0.2272, 0, 0.7262], ["N", "4i", 0.1547, 0, 0.3401], ["N", "4i", 0.3799, 0, 0.1098]], "relaxed_in": "r²SCAN", "starting_structure": "a calculated one from the Open Quantum Materials Database"}, "ground_state": {"method": "r²SCAN", "program": "our DFT code", "energy_above_hull_meV_per_atom": 0, "magnetic_order": "none"}, "notes_on_the_results": {"notes": ["Aligned by the mean electrostatic potential, HSE06's valence-band top lies 0.43 eV below r²SCAN's, and its conduction-band bottom 0.12 eV above r²SCAN's, whose gap is 1.33 eV with the supercell's settings. These values leave out spin–orbit coupling, which hardly changes the ground state's gap. Unless it is said below, a deep level stays put while those edges move, so its depth changes by that edge's shift.", "The formation energies and levels are from single points in our DFT code with r²SCAN, at the same k-point, on the structures that VASP relaxed: the perfect cell's and the defect's at a charge of +1. The elements' energies are our DFT code's too, as the chemical potentials are. The structures, the spins, the orbitals that decide which states count and the band masses are VASP's. So are r²SCAN's own gap and band edges above.", "The level (+1/0) is shallow: no deeper state of its electron was found by a search that began in PBEsol, and a hydrogen-like model with a calculated band mass of 0.55 free-electron masses binds it by under 0.01 eV.", "At a charge of +1, it has 4 Hf at 2.16 to 2.25 Å, where N had 4 Hf at 2.10 to 2.16 Å.", "At a charge of −1 the extra electrons spread widely from each of the search's usual starting structures that settled in PBEsol, whose conduction band lies too low. So four distorted starting structures were relaxed again at a k-point where that band lies 0.56 eV higher. None gave a settled structure with those electrons localised in the gap. A DX centre isn't ruled out.", "N₂ and O₂ are taken as no richer than at 1000 K and 1 bar, and all else is at 0 K. With the Fermi level less than 1.73 eV above the valence-band top its energy is below zero, so it would form until it had pushed the Fermi level back."]}, "run_times": {"this_property": ["Our DFT code, r²SCAN single point (7 atoms, 108 k-points): 7 s on 4 vCPUs (Intel Xeon).", "Our DFT code, HSE06 single point with band energies (7 atoms, 196 k-points, bands at 4 k-points): 2.3 min on 16 vCPUs (Intel Xeon).", "Our DFT code, r²SCAN single point with band energies (7 atoms, 225 k-points, bands at 4 k-points): 10 s on 4 vCPUs (Intel Xeon).", "Our DFT code, r²SCAN DFPT Γ-point phonons, permittivity and Born charges with their ground state (7 atoms, 240 k-points, further k-points of its own for the field's response): 59 s on 16 vCPUs (AMD EPYC).", "pydefect, finite-size charge corrections, 10 runs: 2 to 5 s each on 4 vCPUs (Intel Xeon), summing to 36 s.", "Our DFT code, r²SCAN single point, 2 runs (63 atoms, 1 k-point): 35 s (charged cell) and 61 s on 4 vCPUs (Intel Xeon).", "Its runs, timed or not, include those on the perfect crystal, and any on an element, but not those behind its hull of competing phases."]}}